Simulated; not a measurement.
{"formula": "BaNb2As2", "space_group": "I4/mmm", "property": "optical response and colour of a metal", "method": {"name": "r²SCAN", "program": "dft", "known_error": "In our tests on 21 metals, its reflectance near 633 nm missed the measured one by 4 percentage points in the median, but by 19 to 28 in copper, TiN and AuAl₂, and in an earlier test by 38 in VN."}, "notes": ["The spectrum is that of independent particles, without local fields or spin–orbit coupling. The free electrons' damping isn't calculated, but taken as 0.1 eV. The transitions between bands are smeared by 0.1 eV, and their lifetimes, which would smooth peaks and dips, are left out.", "A reflectance is a flat surface's at normal incidence, and the colour is that of its mirror reflection in daylight. They and ε are means over polarisations. The film is free-standing and has that mean ε, and the sunlight is AM1.5G. The sphere is far smaller than the wavelength, and a value for a range is a mean over photon energy. The dip is the lowest clear local minimum from 390 to 750 nm, and its place is only rough.", "The lowest plasmon is taken as the first energy at which ε₁ rises through zero with an ε₂ under 2, or under 5 if that zero is sharp. The strongest peak of energy loss can lie far higher. Over 8 eV ε₁ often grazes zero, so the plasmon can be many eV wide, and another zero could have counted. Its energy hasn't been tested against measurement."], "structure": {"cell": {"a": 4.066, "c": 14.307}, "sites": [["Ba", "2a", 0, 0, 0], ["Nb", "4d", 0, 0.5, 0.25], ["As", "4e", 0, 0, 0.3701]], "relaxed_in": "r²SCAN", "starting_structure": "a calculated one from the Alexandria database"}, "values": {"unscreened_plasma_energy_of_free_electrons_eV": 3.6, "least_unscreened_plasma_energy_over_polarisations_eV": 1.93, "polarisation_of_plasmon_and_onset": "across c", "lowest_plasmon_eV": 12.4, "interband_onset_eV": null, "reflectance_percent": {"450 nm": 47, "550 nm": 39, "633 nm": 37, "650 nm": 40}, "permittivity_at_633_nm": {"ε1": 7.2, "ε2": 11}, "dip_in_reflectance": {"wavelength_nm": 600, "reflectance_percent": 36}, "interband_ε2": {"0.5 eV": 10, "0.75 eV": 8.9, "1 eV": 9.5, "1.25 eV": 11, "1.5 eV": 13, "2 eV": 11, "3 eV": 12, "5 eV": 8.8}, "colour_CIELAB": {"L*": 69, "a*": -1, "b*": -8, "C*": 8}, "sunlight_absorbed_by_an_opaque_piece_percent": 56, "daylight_through_a_10_nm_film_percent": 33, "width_of_hyperbolic_range_eV": 0.29, "absorption_of_a_small_sphere_in_water_um2_per_um3": {"400 to 700 nm": 13, "700 to 1350 nm": 7.4}, "mean_interband_ε2_from_800_to_2500_nm": 10}, "ground_state": {"method": "r²SCAN", "program": "dft", "energy_above_hull_meV_per_atom": 21, "magnetic_order": "none"}, "notes_on_the_results": {"notes": ["The free electrons' plasma energy is 3.60 eV (4.2 across c and 1.9 along c). The plasmon is given for light polarised across c, where the crystal conducts best. That polarisation's ε₁ first rises through zero at 1.01 eV, but with an ε₂ of 6.5 that is too damped to count as a plasmon. The lowest zero that is sharp, or has little loss, is the plasmon at 12.40 eV.", "Up to 8 eV, the mean ε₂ of the transitions between bands has local peaks of 13 at 1.6 eV, 17 at 2.6 eV, 9.3 at 4.1 eV and 11 at 5.3 eV. For light polarised across c, the ε₂ of the transitions between bands is already over 1 at 0.3 eV, the lowest energy that is looked at, so no onset is given. A clear window, in which it stays under 1 just above the plasmon, is looked for only where the plasmon lies under 5 eV.", "At 633 nm, by axis, ε is 10 + 13i across c and 1.0 + 5.6i along c. Depending on the polarisation, it reflects 41% across c and 29% along c, a contrast of 12 points.", "Between 0.5 and 5 eV, a small sphere of it in water absorbs with its most prominent peak at 4.40 eV, where its cross-section for each volume is 45 μm² per μm³ and ε is −0.30 + 6.8i for the polarisation that absorbs most. The sphere's plasmon needs ε₁ near −3.5 and a small ε₂.", "From 0.46 eV to 0.75 eV the crystal is hyperbolic: ε₁ is negative for one polarisation and positive for another, and in both larger in size than ε₂. The loss matters least at 0.56 eV, where ε is −49 + 19i across c and 16 + 9.5i along c. Its lower end is set by the positive ε₁, and just beyond it ε is 7.4 + 8.4i along c. Its upper end is set by the positive ε₁, and just beyond it ε is 18 + 19i along c."]}, "run_times": {"this_property": ["r²SCAN single point with independent-particle optics (5 atoms, 512 k-points, 83 bands, k·p interpolation between the k-points): 70 s on 4 vCPUs (AMD EPYC)."]}}